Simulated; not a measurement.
{"material": "amorphous Si₆₇N₃₃ at 2.327 g/cm³", "nominal_atomic_percent": {"N": 33.0, "Si": 67.0}, "how_its_cells_were_made": "Learned potentials (NEPs) cooled 6 melts of about 100 atoms (starting temperature 3100 to 3600 K) at 5.5 to 95 K/ps, at the stated density. Of several coolings of each, the amorphous one of lowest energy was annealed by the learned potential PET-MAD. The amorphous ones were 6 from NEP89. VASP, in r²SCAN+rVV10 without spin, then relaxed each glass's atoms at 0 K. Springs hindered gas molecules from forming while it was hot. The density is an input. So fast a quench leaves far more dangling bonds than a real film has, and the composition may really crystallise or unmix.", "cells": 6, "density": {"method": "It's an input.", "g_per_cm3": 2.33}, "pressure": {"method": "The static pressure at that density, in r²SCAN+rVV10 by our DFT code.", "known_error": "It was within 1.5 GPa of VASP's in 19 films. It depends on the quench, and isn't a prediction of a deposited film's stress.", "gpa": -5.8}, "thermal_conductivity": {"method": "Calculated by the harmonic theory of Allen and Feldman, in r²SCAN+rVV10 without spin, by our plane-wave PAW DFT code. That relaxed each cell's atoms again at its volume, to 0.003 eV/Å, and found its force constants by perturbation theory, at 500 eV and the k-point (¼, ¼, ¼). They were interpolated to 4×4×4 wavevectors, with the long-ranged forces of the Born charges. Those forces are left out in cells 1, 3, 5 and 6, where the filled and empty levels at that k-point, which may be a defect's, lie within 0.5 eV, and the levels there are smeared by 0.05 eV. A mode's diffusivity sums its couplings to the others by the heat flux, and we gave that sum's delta function a Gaussian's standard deviation of 1.3 to 1.4 meV, which is four spacings of the lower half of the modes. The modes have Bose–Einstein statistics, and the structure is frozen at every temperature. Anharmonicity, the long free paths of sound waves, any electrons' heat and a film's interfaces are left out.", "known_error": "It failed its check, and can read far too low. For 17 films of silicon nitride, silicon and carbon at room temperature, it gave a median 0.7 of the measured value, and 0.4 to 1.0 for eight in ten. It told them apart no better than one constant does. Hydrogenated silicon came out at a third of the measured value, and a bulk diamond-like carbon at under a tenth. Three carbon films read 0.8 to 1.5 at room temperature, and 0.4 to 0.9 at 100 K.", "numerical_tests": "In tests on ten networks' cells, more k-points moved the value at 300 K by 1% or less, and the Born charges' forces by up to 3%. Twice the atoms raised silicon's by 11%. VASP's force constants, with our own sum, agreed within about 1% in one cell.", "cautions": ["Some of these results are doubtful; see the notes after them."], "at_300_k_w_per_m_k": 0.822, "its_standard_error_over_the_cells": 0.01, "by_cell_at_300_k_w_per_m_k": {"1": 0.791, "2": 0.876, "3": 0.86, "4": 0.801, "5": 0.805, "6": 0.802}, "thermal_diffusivity_at_300_k_mm2_per_s": 0.483, "by_temperature_w_per_m_k": {"100 K": 0.415, "150 K": 0.59, "200 K": 0.702, "250 K": 0.774, "300 K": 0.822, "400 K": 0.88, "500 K": 0.911, "600 K": 0.93}, "notes_on_the_results": {"cautions": ["In every cell, halving or doubling the Gaussian changes the value at 100 K by 12 to 16%."]}}, "minimum_thermal_conductivity": {"method": "Cahill and Pohl's formula, for comparison, with the speeds of sound from Voigt's averages of VASP's r²SCAN+rVV10 elastic constants. For those a learned potential proposed how the ions follow a strain.", "known_error": "For 17 films, the value at 300 K was a median 0.75 of the measured one, and 0.55 to 1.5 for eight in ten. It told them apart no better than one constant does.", "longitudinal_and_transverse_speeds_km_per_s": [8.24, 5.03], "at_300_k_w_per_m_k": 1.2, "at_high_temperature_w_per_m_k": 1.6}, "thermodynamics": {"method": "Our harmonic sums over the same r²SCAN+rVV10 modes of our DFT code, at constant volume.", "known_error": "They weren't checked against measurements. They leave out anharmonicity, expansion, the glass transition and the configurational entropy.", "heat_capacity_j_per_g_k": {"100 K": 0.238, "150 K": 0.407, "200 K": 0.544, "250 K": 0.65, "300 K": 0.731, "400 K": 0.841, "500 K": 0.907, "600 K": 0.949}, "vibrational_entropy_at_300_k_j_per_k_and_mole_of_atoms": 15.1, "zero_point_energy_mev_per_atom": 83.0}, "vibrations": {"method": "Our sums over the same harmonic r²SCAN+rVV10 modes and Allen–Feldman diffusivities of our DFT code, with the cells pooled. A participation ratio is 1 where all atoms share a mode's energy equally.", "known_error": "They weren't checked against measurements. In four cells of various glasses, VASP's wavenumbers agreed within about 5 cm⁻¹ (root mean square). So small a cell describes the lowest band poorly, and overstates a localised mode's participation ratio.", "columns": ["per cent of the modes", "their mean diffusivity in mm²/s", "per cent of the conductivity at 300 K", "their mean participation ratio at Γ", "per cent of the infrared intensity at Γ, by the Born charges of cells 2 and 4"], "by_wavenumber_per_cm": {"0 to 100": [2.3, 2.079, 14.3, 0.17, 0.2], "100 to 200": [15.0, 0.705, 30.5, 0.4, 0.7], "200 to 300": [15.6, 0.591, 24.7, 0.5, 1.4], "300 to 400": [17.3, 0.426, 17.7, 0.47, 2.8], "400 to 500": [16.0, 0.237, 8.0, 0.37, 5.6], "500 to 600": [8.7, 0.173, 2.6, 0.26, 5.4], "600 to 700": [4.6, 0.086, 0.6, 0.16, 5.3], "700 to 800": [7.1, 0.071, 0.6, 0.11, 35.5], "800 to 900": [7.7, 0.104, 0.7, 0.14, 30.7], "900 to 1000": [4.5, 0.092, 0.3, 0.11, 10.7], "1000 to 1100": [1.0, 0.034, 0.0, 0.04, 1.7], "1100 to 1200": [0.1, 0.001, 0.0, 0.02, 0.0]}}, "notes_on_the_results": {"remarks": ["The cells that count have small voids, as 2% of their volume lies over 2.5 Å from any atom."]}, "run_times": ["r²SCAN+rVV10 relaxation, perturbation theory and Allen–Feldman sums in our DFT code, 4 runs (97 to 103 atoms): 563 to 756 s each on 16 vCPUs (AMD EPYC).", "r²SCAN+rVV10 relaxation, perturbation theory with a field and Allen–Feldman sums in our DFT code, 2 runs (103 atoms): 873 to 951 s each on 16 vCPUs (AMD EPYC)."]}